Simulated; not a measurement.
{"series": "Films of Pd5AgP (space group P4/mmm) with diffuse faces", "what_changes": "the face and the current's direction", "about": "These values are gathered from the members' own records, and the series may have further members that aren't given here. A pair of members is compared in the methods that have both. The methods disagree on it if two put it in opposite orders, each by more than any stated margin, and it's otherwise too close to tell if one is within that margin. Signs are counted likewise. A percentage is null where the mean size is within the margin. Agreement between methods doesn't show that they're right.", "quantities": [{"quantity": "the resistivity at 10 nm and 295 K, in µΩ cm", "methods_and_checks": ["Plane-wave PAW DFT, on perfect crystals, each at its functional's own 0 K lattice. Each film or square line is a flawless single crystal at 295 K, with the bulk's bands, and with walls that are assumed to scatter every electron diffusely. Grain boundaries, liners, surface states and confinement are left out, so the narrowest widths only show that model's limit. It's solved in the relaxation-time approximation, in which each state takes the transport time of the nearest patch of the Fermi surface in the bulk's full Boltzmann solution for scattering by phonons. A mean is over 192 evenly spread orientations, as for long grains in series. This model passed its lab check on elemental metals' films. With diffuse faces the main method differed from 16 measured rises in resistivity of thin single-crystal films, of 6 elemental metals and nearly all from one laboratory, by 39% on average (12 too low), where our limit for passing is 50%, and gave about half of the one magnet's. It differed from 12 less certain values by a factor of 1.5 on average. An earlier study of this model missed a stricter limit on more films. Lines are unchecked. No compound has a firm check. The indices count a conventional cell whose a, b and c are 3.93, 3.93 and 6.92 Å."], "members": [{"member": "(001), with the current along [100]", "r²SCAN": 15.0, "PBEsol": 13.8, "RPBE": 16.5, "r²SCAN with spin–orbit coupling": 15.6}, {"member": "(001), with the current at right angles to [100]", "r²SCAN": 15.0, "PBEsol": 13.8, "RPBE": 16.5, "r²SCAN with spin–orbit coupling": 15.6}, {"member": "(100), with the current along [010]", "r²SCAN": 13.8, "PBEsol": 13.1, "RPBE": 15.2, "r²SCAN with spin–orbit coupling": 14.3}, {"member": "(100), with the current at right angles to [010]", "r²SCAN": 16.5, "PBEsol": 17.6, "RPBE": 19.5, "r²SCAN with spin–orbit coupling": 17.0}, {"member": "(110), with the current along [1-10]", "r²SCAN": 17.3, "PBEsol": 15.4, "RPBE": 19.1, "r²SCAN with spin–orbit coupling": 18.0}, {"member": "(110), with the current at right angles to [1-10]", "r²SCAN": 18.2, "PBEsol": 19.5, "RPBE": 21.5, "r²SCAN with spin–orbit coupling": 18.8}, {"member": "(101), with the current along [010]", "r²SCAN": 14.7, "PBEsol": 13.9, "RPBE": 16.2, "r²SCAN with spin–orbit coupling": 15.3}, {"member": "(101), with the current at right angles to [010]", "r²SCAN": 17.0, "PBEsol": 17.2, "RPBE": 19.8, "r²SCAN with spin–orbit coupling": 17.6}, {"member": "(111), with the current along [1-10]", "r²SCAN": 16.5, "PBEsol": 14.7, "RPBE": 18.2, "r²SCAN with spin–orbit coupling": 17.2}, {"member": "(111), with the current at right angles to [1-10]", "r²SCAN": 16.9, "PBEsol": 17.5, "RPBE": 19.9, "r²SCAN with spin–orbit coupling": 17.5}], "agreement": {"margin": 0.2, "all methods": {"on_each_member's_sign": {"agree": 10, "disagree": 0}, "on_each_pair's_order": {"agree": 35, "disagree": 4, "too_close_to_tell": 6}}, "PBEsol against r²SCAN": {"on_each_member's_sign": {"agree": 10, "disagree": 0}, "on_each_pair's_order": {"agree": 35, "disagree": 4, "too_close_to_tell": 6}, "mean_difference": -0.44, "mean_absolute_difference_as_percent_of_the_mean_size": 6.7, "mean_absolute_difference_in_changes_between_members_as_percent_of_their_mean_size": 84.9}, "RPBE against r²SCAN": {"on_each_member's_sign": {"agree": 10, "disagree": 0}, "on_each_pair's_order": {"agree": 39, "disagree": 3, "too_close_to_tell": 3}, "mean_difference": 2.15, "mean_absolute_difference_as_percent_of_the_mean_size": 13.4, "mean_absolute_difference_in_changes_between_members_as_percent_of_their_mean_size": 53.2}, "r²SCAN with spin–orbit coupling against r²SCAN": {"on_each_member's_sign": {"agree": 10, "disagree": 0}, "on_each_pair's_order": {"agree": 42, "disagree": 0, "too_close_to_tell": 3}, "mean_difference": 0.6, "mean_absolute_difference_as_percent_of_the_mean_size": 3.7, "mean_absolute_difference_in_changes_between_members_as_percent_of_their_mean_size": 4.4}}}]}